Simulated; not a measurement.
{"formula": "NaCu2AsSe4", "space_group": "I-42m", "property": "relaxed structure and formation energy", "method": {"name": "r²SCAN", "program": "dft", "known_error": "On compounds other than oxides and halides in our tests, it missed measured formation enthalpies by 0.06 eV per atom and volumes by 1.6% on average. Its competing phases and elements may have used any of our builds. Put on one zero, their energies agreed within 0.13 meV per atom in nine of ten, but about one magnetic run in fifty ended in another state."}, "notes": ["A learned potential took the relaxation's first steps, and DFT finished it. No distortion of lower symmetry was looked for, except any that an order of spins or orbitals brings, so the crystal may be unstable against one.", "The hull is built from a list of measured and predicted phases of these elements, in the same method. Most of those were relaxed by a learned potential and then loosely by DFT, which in a few left the potential's cell as it was.", "In our tests the cohesive energies of 22 transition metals missed by 0.4 eV per atom on average, and a compound carries its elements' errors in proportion.", "Our list of phases has no other structure of this formula, so none was compared.", "r²SCAN puts Cu's and Ag's filled d levels too high, so such a compound's gap is typically 0.6 to 1.1 eV too narrow, and can close."], "caution": "Some of these results are doubtful; see the notes after them.", "structure": {"cell": {"a": 6.095, "c": 10.146}, "sites": [["Na", "2a", 0, 0, 0], ["Cu", "4d", 0, 0.5, 0.25], ["As", "2b", 0, 0, 0.5], ["Se", "8i", 0.2193, 0.2193, 0.3573]], "relaxed_in": "r²SCAN", "before_relaxation": {"source": "a calculated one from the Alexandria database", "space_group": "I-42m", "cell": {"a": 6.133, "c": 10.374}, "sites": [["Na", "2a", 0, 0, 0], ["Cu", "4d", 0, 0.5, 0.25], ["As", "2b", 0, 0, 0.5], ["Se", "8i", 0.2206, 0.2206, 0.3564]]}}, "values": {"formation_energy_eV_per_atom": -0.381, "energy_above_hull_meV_per_atom": 47, "cohesive_energy_eV_per_atom": 3.11, "band_gap_eV": 0.45, "gap_is_direct": false, "least_direct_gap_eV": 0.49, "density_g_per_cm3": 4.77, "volume_Å3_per_atom": 23.56, "magnetic_order": "none", "dimensions_of_bonding": 3, "is_polar": false, "nearest_neighbours_Å": {"As–Se": 2.38, "Cu–Se": 2.43, "Na–Se": 2.82}, "neighbours": {"Na": "4 Se at 2.82 Å [NaSe₄ tetrahedron, angles 105 to 118°]", "Cu": "4 Se at 2.43 Å [CuSe₄ tetrahedron, angles 102 to 127°]", "As": "4 Se at 2.38 Å [AsSe₄ tetrahedron, angles 105 to 112°]", "Se": "1 As at 2.38 Å, 2 Cu at 2.43 Å and 1 Na at 2.82 Å"}, "shortest_distances_of_other_pairs_Å": {"Na–Cu": 3.96}, "lowest_mixture_of_other_formulas": [{"formula": "CuSe", "space_group": "P-3m1", "share_of_atoms": 0.5, "formation_energy_eV_per_atom": -0.203, "structure_is_from": "our own calculations"}, {"formula": "NaAsSe2", "space_group": "Cc", "share_of_atoms": 0.5, "formation_energy_eV_per_atom": -0.653, "structure_is_by_analogy": true}], "energy_above_that_mixture_meV_per_atom": 47}, "notes_on_the_results": {"notes": ["With a gap as narrow as this crystal's, r²SCAN can put the wrong valley lowest, as it does in Ge.", "Through its 4 Se, Na shares corners with 8 Cu and 4 As. Through its 4 Se, Cu shares corners with 4 Na, 4 Cu (Cu–Se–Cu 125°) and 4 As. Through its 4 Se, As shares corners with 4 Na and 8 Cu.", "The formation energy is relative to bcc Na, fcc Cu, black As (not its usual form) and trigonal Se.", "No moments survive from a start with parallel spins.", "The band gap is indirect, from the zone-boundary point k = (0.5, 0.5, 0) to Γ. The least direct gap lies at Γ. Here k is in the reciprocal axes of the conventional cell."]}, "run_times": {"relaxation_and_ground_state": ["The learned potential PET-MAD, first guess at the structure, which DFT may not use (8 atoms): 9 s on 4 vCPUs (AMD EPYC).", "r²SCAN single point, 3 runs (8 atoms): from 17 s (200 k-points) to 19 s (6×6×6 k-mesh) on 4 vCPUs (Intel Xeon), summing to 54 s.", "r²SCAN relaxation (8 atoms, 5×5×5 k-mesh, 6 steps): 28 s on 4 vCPUs (Intel Xeon).", "r²SCAN single point with band energies, 2 runs (8 atoms, 5×5×5 k-mesh): 18 s (bands at 7 k-points) and 28 s (bands at 70 k-points) on 4 vCPUs (Intel Xeon).", "Together these used 9.1 vCPU-minutes."]}}